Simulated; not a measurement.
{"formula": "V3MoFe2", "space_group": "P4/mmm", "property": "orbital make-up of the electronic states", "method": {"name": "r²SCAN, with Löwdin's projections of the states", "program": "our DFT code", "known_error": "In our tests on 61 crystals, our DFT code and VASP agreed within 0.05 eV on a centre and 1 point on a share nine times in ten, but another choice of orbitals often changes a share by 10 to 60% of itself, and typically moves a centre by 0.1 eV, or by 0.3 for an early metal's d and 0.7 for a metal's p."}, "notes": ["Our DFT code projects the states on free atoms' orbitals, made orthogonal by Löwdin's method, and our own script averages over energy, so counts and shares are approximate.", "A shell's centre is the mean energy of the middle 80% of its filled states, over all its element's atoms, and its marks are the means around their 10% and 90% points. Its count includes its share of the bonds, so a formally empty shell has one too.", "Energies are from the Fermi level, and states are counted down to −12 eV, or −17 for V 3d and Mo 4d. A shell may have gaps between its marks, so its centre is a mean and needn't be a level. Weight in a distant band can pull a mark far out, and the centre too.", "Densities of states are of both spins, and are converged to about 5%, except beside narrow peaks and in dips. Those at the Fermi level are averaged over about 0.1 eV, so beside a steep edge they take in its tail.", "The rest of the states lies in shells that aren't named, such as most elements' outer s, or in no orbital, as between the atoms. Most metals' empty p shells aren't projected on, so their neighbours' counts and shares take in part of that weight.", "The remaining notes are on the crystal's structure and ground state.", "r²SCAN puts the magnetic metals Cr, Fe and Co too low in energy beside many of their compounds, so one that has been made can seem unstable, most of all where that element is among its competing phases.", "r²SCAN can give a metal moments that are too large, or that the real one lacks, and can choose the wrong order."], "structure": {"cell": {"a": 3.003, "c": 8.833}, "sites": [["V", "1a", 0, 0, 0], ["V", "2g", 0, 0, 0.329], ["Mo", "1d", 0.5, 0.5, 0.5], ["Fe", "2h", 0.5, 0.5, 0.163]], "relaxed_in": "r²SCAN", "starting_structure": "a calculated one from the Alexandria database"}, "values": {"filled_shells": {"V 3d": {"electrons_per_atom": 3.9, "centre_eV": -2.1, "lower_mark_eV": -4.0, "upper_mark_eV": -0.6}, "Mo 4d": {"electrons_per_atom": 5.4, "centre_eV": -2.47, "lower_mark_eV": -4.2, "upper_mark_eV": -0.9}, "Fe 3d": {"electrons_per_atom": 6.7, "centre_eV": -2.96, "lower_mark_eV": -4.3, "upper_mark_eV": -1.1}}, "states_at_the_fermi_level_per_eV_per_atom": 0.73, "mean_states_per_eV_per_atom_in_ranges_from_the_fermi_level": {"−1.5 to 0 eV": 0.98, "−0.3 to 0 eV": 0.71, "0 to 0.3 eV": 0.71, "0 to 1.5 eV": 1.15}, "shares_at_the_fermi_level_percent": {"V 3d": 56, "Fe 3d": 21, "Mo 4d": 8, "the rest": 16}, "states_at_the_fermi_level_per_eV_per_atom_of_its_element": {"V 3d": 0.82, "Mo 4d": 0.33, "Fe 3d": 0.45}}, "ground_state": {"method": "r²SCAN", "program": "our DFT code", "energy_above_hull_meV_per_atom": 57, "magnetic_order": "ferrimagnetic"}, "notes_on_the_results": {"notes": ["Within 1.5 eV of the Fermi level the density of states, per eV and atom and averaged over about 0.1 eV, is highest (1.61) at the upper end of that range. Within 1.5 eV of the Fermi level it is lowest (0.58) at −0.50 eV."]}, "run_times": {"this_property": ["Our DFT code, r²SCAN single point with density of states (6 atoms, 576 k-points, 3,872-point k-mesh for the density of states, spin-polarised): 25 s on 16 vCPUs (AMD EPYC)."]}}